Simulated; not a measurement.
{"series": "Exchange of hydroxide, oxide or water for HF, to give B(III) with 3 × fluoride, at a net charge of q", "what_changes": "the net charge q, by protons", "about": "These values are gathered from the members' own records, and the series may have further members that aren't given here. A pair of members is compared in the methods that have both. The methods disagree on it if two put it in opposite orders, each by more than any stated margin, and it's otherwise too close to tell if one is within that margin. Signs are counted likewise. A percentage is null where the mean size is within the margin. Agreement between methods doesn't show that they're right.", "quantities": [{"quantity": "log₁₀ K of exchange, with 12 outer waters", "methods_and_checks": ["Single points in def2-TZVPD and SMD water, with any CCSD(T) in a local approximation (DLPNO) and near its basis limit, on B3LYP-D4's structures and vibrations of the lowest forms that a learned potential proposed, at 25 °C. Any CCSD(T) has ωB97M-V's outer waters. All methods share their arrangements, which scatter by about 6 kJ/mol a solute, so small differences between members may be chance. We found too few measured constants of this sort to check it. As a rough guide, this is the check of our binding constants. Against 553 binding constants that were measured, or follow from measured constants, ωB97M-V's values with 12 outer waters were 2.5 powers of ten off on average (50% of their mean size), with a mean error of +1.8."], "members": [{"member": "q = 0", "note": "[BF₂(OH)(H₂O)] + HF ⇌ [BF₃(H₂O)] + H₂O.", "ωB97M-V": 2.8, "PBE0-D3(BJ)": 1.9, "r²SCAN-D4": 1.5, "CCSD(T)": 2.9}, {"member": "q = −1", "note": "[BF₂(OH)₂]⁻ + HF ⇌ [BF₃(OH)]⁻ + H₂O.", "ωB97M-V": 4.3, "PBE0-D3(BJ)": 3.2, "r²SCAN-D4": 2.5, "CCSD(T)": 4.2}], "agreement": {"margin": 0.5, "all methods": {"on_each_member's_sign": {"agree": 2, "disagree": 0}, "on_each_pair's_order": {"agree": 1, "disagree": 0}}, "PBE0-D3(BJ) against ωB97M-V": {"on_each_member's_sign": {"agree": 2, "disagree": 0}, "on_each_pair's_order": {"agree": 1, "disagree": 0}, "mean_difference": -1.0, "mean_absolute_difference_as_percent_of_the_mean_size": 28.2, "mean_absolute_difference_in_changes_between_members_as_percent_of_their_mean_size": 13.3}, "r²SCAN-D4 against ωB97M-V": {"on_each_member's_sign": {"agree": 2, "disagree": 0}, "on_each_pair's_order": {"agree": 1, "disagree": 0}, "mean_difference": -1.55, "mean_absolute_difference_as_percent_of_the_mean_size": 43.7, "mean_absolute_difference_in_changes_between_members_as_percent_of_their_mean_size": 33.3}, "CCSD(T) against ωB97M-V": {"on_each_member's_sign": {"agree": 2, "disagree": 0}, "on_each_pair's_order": {"agree": 1, "disagree": 0}, "mean_difference": 0.0, "mean_absolute_difference_as_percent_of_the_mean_size": 2.8, "mean_absolute_difference_in_changes_between_members_as_percent_of_their_mean_size": 13.3}}}, {"quantity": "log₁₀ K of exchange, with no outer waters", "methods_and_checks": ["Single points in def2-TZVPD and SMD water, with any CCSD(T) in a local approximation (DLPNO) and near its basis limit, on B3LYP-D4's structures and vibrations of the lowest forms that a learned potential proposed, at 25 °C. Each species' form was chosen by ωB97M-V, allowing for outer waters, and so needn't be its lowest without them, or in another method. We found too few measured constants of this sort to check it. As a rough guide, this is the check of our binding constants. Against 553 binding constants that were measured, or follow from measured constants, ωB97M-V's values with no outer waters were 9.3 powers of ten off on average (185% of their mean size), with a mean error of +9.3."], "members": [{"member": "q = 0", "note": "[BF₂(OH)(H₂O)] + HF ⇌ [BF₃(H₂O)] + H₂O.", "ωB97M-V": 5.3, "PBE0-D3(BJ)": 5.3, "r²SCAN-D4": 5.8, "LC-ωPBE-D3(BJ)": 5.3, "CCSD(T)": 5.5}, {"member": "q = −1", "note": "[BF₂(OH)₂]⁻ + HF ⇌ [BF₃(OH)]⁻ + H₂O.", "ωB97M-V": 8.7, "PBE0-D3(BJ)": 8.6, "r²SCAN-D4": 9.1, "LC-ωPBE-D3(BJ)": 8.6, "CCSD(T)": 8.6}], "agreement": {"margin": 0.5, "all methods": {"on_each_member's_sign": {"agree": 2, "disagree": 0}, "on_each_pair's_order": {"agree": 1, "disagree": 0}}, "PBE0-D3(BJ) against ωB97M-V": {"on_each_member's_sign": {"agree": 2, "disagree": 0}, "on_each_pair's_order": {"agree": 1, "disagree": 0}, "mean_difference": -0.05, "mean_absolute_difference_as_percent_of_the_mean_size": 0.7, "mean_absolute_difference_in_changes_between_members_as_percent_of_their_mean_size": 2.9}, "r²SCAN-D4 against ωB97M-V": {"on_each_member's_sign": {"agree": 2, "disagree": 0}, "on_each_pair's_order": {"agree": 1, "disagree": 0}, "mean_difference": 0.45, "mean_absolute_difference_as_percent_of_the_mean_size": 6.4, "mean_absolute_difference_in_changes_between_members_as_percent_of_their_mean_size": 2.9}, "LC-ωPBE-D3(BJ) against ωB97M-V": {"on_each_member's_sign": {"agree": 2, "disagree": 0}, "on_each_pair's_order": {"agree": 1, "disagree": 0}, "mean_difference": -0.05, "mean_absolute_difference_as_percent_of_the_mean_size": 0.7, "mean_absolute_difference_in_changes_between_members_as_percent_of_their_mean_size": 2.9}, "CCSD(T) against ωB97M-V": {"on_each_member's_sign": {"agree": 2, "disagree": 0}, "on_each_pair's_order": {"agree": 1, "disagree": 0}, "mean_difference": 0.05, "mean_absolute_difference_as_percent_of_the_mean_size": 2.1, "mean_absolute_difference_in_changes_between_members_as_percent_of_their_mean_size": 8.8}}}, {"quantity": "the product's shortest bond from the centre to that ligand, in Å", "methods_and_checks": ["B3LYP-D4 in C-PCM water, with no outer waters. Each species' form was chosen by ωB97M-V, allowing for outer waters, and so needn't be its lowest without them, or in another method."], "members": [{"member": "q = 0", "note": "In [BF₃(H₂O)].", "B3LYP-D4": 1.381}, {"member": "q = −1", "note": "In [BF₃(OH)]⁻.", "B3LYP-D4": 1.42}]}]}